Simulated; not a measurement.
{"formula": "ReO2", "space_group": "P2_1/c", "property": "altermagnetism and spin splitting", "method": {"name": "r²SCAN", "program": "dft", "known_error": "Its classing of a given order agreed with a second analysis for all 137 antiferromagnets in our tests, so it is as sure as the calculated order and structure."}, "notes": ["These values belong to the calculated collinear order, which may well not be the real one, and another order would have others.", "In the calculated order, spins are opposed in all of the Re–Re pairs at 2.50 Å and in none at 3.09 Å. The real crystal's pattern can be another.", "The values leave out spin–orbit coupling.", "The remaining notes are on the crystal's structure and ground state.", "Without a U, r²SCAN can turn an insulating oxide or halide with moments into a metal.", "The magnetic orders were compared without spin–orbit coupling, which is strong on Re, and can change which is lowest.", "r²SCAN can give a metal moments that are too large, or that the real one lacks, and can choose the wrong order."], "structure": {"cell": {"a": 5.503, "b": 4.882, "c": 5.571, "beta": 119.62}, "sites": [["Re", "4e", 0.2324, 0.0071, 0.2149], ["O", "4e", 0.1197, 0.6995, 0.37], ["O", "4e", 0.3887, 0.1818, 0.5941]], "relaxed_in": "r²SCAN", "starting_structure": "a calculated one from the Materials Project"}, "values": {"is_altermagnet": false, "largest_spin_moment_within_a_sphere_μB": 0.7, "best_other_order_less_best_altermagnet_meV_per_magnetic_atom": -36}, "ground_state": {"method": "r²SCAN", "program": "dft", "energy_above_hull_meV_per_atom": 86, "magnetic_order": "antiferromagnetic"}, "notes_on_the_results": {"notes": ["It isn't an altermagnet, since a translation takes one spin's atoms to the other's, which makes the two spins' bands the same at every k-point. Of the orders that were searched, the best altermagnet lies 36 meV per Re higher. That compares the best order of each sort on the structure and k-points of the search's rougher runs, and so leaves out what each gains by relaxing.", "The remaining notes are on the crystal's structure and ground state.", "The crystal lies 86 meV per atom above another structure of this formula, a measured one (COD 9009092) in space group Pbcn.", "Spin–orbit coupling takes the ground state's density of states at the Fermi level from 0.09 to 0.13 per eV per atom."]}}